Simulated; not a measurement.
{"fragment": "CCHCHCHCHC", "formula": "C6H4", "face": "Ru(10-11)", "about": "Part of a network of reactions for the thermal atomic layer deposition of Ru on itself. The slab was cut from the crystal at rev-vdW-DF2's lattice (a = 2.711, c = 4.276 Å), and is 6.5 Å thick, with its lowest 50% of atoms held. In rev-vdW-DF2 its surface energy is 10% above that of the lowest face that was tried, (0001). In rev-vdW-DF2's tests of this slab with Cl, CO and an adatom, a finer k-mesh than the energies' moved an energy of adsorption by up to 0.02 eV (1.0%), a wider cell (where the site was the same) by 0.008 eV (0.4%), and more held layers by 0.09 eV (4.8%), where the percentages are of those energies' mean size.", "method": "Plane-wave PAW DFT. rev-vdW-DF2 made the structures and vibrations, from starts that learned potentials proposed, and r²SCAN+rVV10, optB88-vdW and RPBE are single points on those structures. optB88-vdW is close kin to rev-vdW-DF2, so their agreement shows little, and RPBE has no dispersion, so it binds large fragments too weakly. A star marks what is adsorbed. Each fragment is alone in its cell on a clean face, where a film that grows is crowded and rough. Energies are electronic, with no zero-point energy unless they say so. The slab is Ru56, with its lowest 28 atoms held, in a cell of 0.93 nm² by 22.5 Å, with a dipole correction. Its k-mesh is 2×2 shifted for structures and 3×3 for energies, which are extrapolated from a Gaussian smearing of 0.2 eV. Each energy had a search for lower electronic states. rev-vdW-DF2's also tested for a magnet, and the other methods have spin only where it found one. Free molecules and solids were relaxed in rev-vdW-DF2 too, in cells and meshes of their own, and each method has one cutoff for them and the slab. Atoms count as bonded within 1.22 times the sum of their covalent radii plus 0.1 Å, and hollows of different stacking aren't told apart. Wavenumbers are with the slab held still, so by the reduced mass the stretch of a bond to one of its atoms is too low, by up to about half where that atom is much the lighter.", "search": "The learned potential PET-MAD relaxed 112 starts, which were made by docking it at random sites. It then tried 96 changes to the lowest. Another learned potential relaxed 144 more starts. DFT relaxed 5 of the proposed structures.", "known_errors": ["Against 9 binding energies of H, O and small molecules on Ru, Rh and Ir, derived from measurements, the mean absolute error was 0.33 eV (29% of the mean size) in rev-vdW-DF2, 0.49 (43%) in r²SCAN+rVV10, 0.33 (29%) in optB88-vdW and 0.29 (25%) in RPBE. In rev-vdW-DF2, all of them were too strong. RPBE's error is mostly that of NH₃ and two alkanes, which it binds too weakly or not at all. In rev-vdW-DF2, 7 differences between them of over 0.2 eV (0.61 on average) were 25% off, and 100% had the right sign. So rev-vdW-DF2 missed our pass mark (0.2 eV and 25%, with differences under 50% off and 85% right in sign). Trends between faces are barely tested. No measured case had a halogen, a precursor or a large ligand, or was on Mo or a compound.", "A random 75 early fragments were searched again, about three times as hard and from another seed. In rev-vdW-DF2 that found a state over 0.1 eV lower (3% of a mean formation energy) in 6 of them, by at most 0.8 eV. The larger ones among them had had about 50 to 65 starts on PET-MAD, where later ones have 112."], "first_starts_that_became_something_else_on_PET-MAD": {"CCHCHCHCC* + H*": 4, "cyclo[CCH(C)CHCHCH]*": 2, "CCHCHCCHC* + H*": 2, "[C][CH][CH]1[C]2[CH][CH]21*": 1, "others": 1}, "formation_energy_eV": {"reaction": "6 CH4(g) → CCHCHCHCHC* + 10 H2(g)", "rev-vdW-DF2": 4.13, "r²SCAN+rVV10": 4.64, "optB88-vdW": 4.46, "RPBE": 6.45, "range": "2.32 eV, 47% of their mean size (0.51 eV without RPBE)", "signs": "agree"}, "in_rev-vdW-DF2": {"bonded": "C to 4 Ru (×2); C to 1 Ru (×3); C to 2 Ru; H to 1 Ru", "bonds_to_the_slab_Å": {"C1–Ru(s)": [2.08, 2.09, 2.2, 2.27], "C2–Ru(s)": [2.23], "C4–Ru(s)": [2.28], "C6–Ru(s)": [2.24, 2.37], "H7–Ru(s)": [1.96], "C8–Ru(s)": [2.2], "C10–Ru(s)": [2.09, 2.12, 2.2, 2.27]}, "own_bonds_Å": {"C1–C2": 1.44, "C2–C4": 1.43, "C4–C6": 1.47, "C6–H7": 1.15, "C6–C8": 1.46, "C8–C10": 1.44}, "bader_charge_e": -1.34, "bader_charges_e": {"C1": -0.56, "C2": -0.07, "C4": -0.09, "C6": -0.18, "C8": -0.08, "C10": -0.56}, "work_function_eV": {"clean": 5.2, "with_it": 4.45}, "d_band_centre_of_the_bonded_atoms_when_clean_eV": -1.38, "largest_move_of_a_slab_atom_Å": 0.15, "wavenumbers_cm-1": "183 205 263 302 326 385 396 435 438 465 488 552 685 788 798 857 942 1007 1073 1117 1132 1150 1185 1283 1320 1370 2367 2998 3053 3071", "poses_and_their_eV_above_it_on_the_structures_mesh": [["C to 4 Ru (×2); C to 1 Ru (×3); C to 2 Ru; H to 1 Ru", 0.0], ["C to 4 Ru (×2); C to 1 Ru (×4)", 0.01], ["C to 4 Ru (×2); C to 1 Ru (×4)", 0.44], ["C to 3 Ru; C to 1 Ru (×4); C to 4 Ru", 0.49]], "structure_Å": "C1 0.00 0.00 0.91; C2 -0.48 -0.79 2.02; H3 0.19 -1.42 2.62; C4 -1.89 -0.82 2.23; H5 -2.33 -1.54 2.92; C6 -2.69 0.31 1.75; H7 -2.17 1.34 1.85; C8 -4.14 0.42 1.82; H9 -4.70 -0.25 2.48; C10 -4.79 1.34 0.92; Ru(s) 1.27 -1.45 -0.27; Ru(s) 1.27 1.21 -0.22; Ru(s) -1.36 1.33 0.07; Ru(s) -1.36 -1.54 0.12; Ru(s) -3.62 -0.11 -0.25; Ru(s) -3.66 2.64 -0.26; Ru(s) -6.25 -0.15 0.02; Ru(s) -6.28 2.58 0.08"}, "run_times": ["a search for a fragment's poses with the learned potential PET-MAD (66 atoms): 465 s on 16 vCPUs (AMD EPYC).", "relaxations with a learned potential, and not DFT (66 atoms): 18 s on one shared H100.", "rev-vdW-DF2 relaxation of a slab, 6 runs (56 to 66 atoms): 27 to 182 s each on 16 vCPUs (AMD EPYC, Intel Xeon).", "rev-vdW-DF2 single point on a slab, with a search for lower electronic states, 4 runs (56 to 66 atoms): 19 to 353 s each on 16 vCPUs (AMD EPYC).", "r²SCAN+rVV10 single point on a slab, with a search for lower electronic states, 2 runs (56 to 66 atoms): 134 to 232 s each on 16 vCPUs (AMD EPYC, Intel Xeon).", "optB88-vdW single point on a slab, with a search for lower electronic states, 2 runs (56 to 66 atoms): 45 to 54 s each on 16 vCPUs (AMD EPYC, Intel Xeon).", "RPBE single point on a slab, with a search for lower electronic states, 2 runs (56 to 66 atoms): 29 to 65 s each on 16 vCPUs (AMD EPYC, Intel Xeon).", "rev-vdW-DF2 force constants of an adsorbate by finite differences in the DFT code, 2 runs (66 atoms): 427 to 512 s each on 16 vCPUs (AMD EPYC, Intel Xeon)."]}